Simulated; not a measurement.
{"material": "amorphous SiO₂/largely crystalline HfO₂ with an oxide layer of 75% B and 25% In", "family": "dipole layers between amorphous silica and largely crystalline hafnia", "design": {"dopant": "B", "codopant": "In", "share": 25}, "added_cations_1e14_per_cm2": {"B": 5.44, "In": 1.81}, "method": "Learned potentials made this structure. NEP89 quenched the two films, and PET-MAD relaxed them, and then, with every mass set to 25 u, melted the middle of the stack at 5000 K, held it at 3200 K for 4.5 ps, cooled it to 1400 K in 9 ps and then to 100 K, and relaxed it. r²SCAN at 500 eV (PAW, Γ point, dipole correction) then relaxed it for up to 12 steps, towards 0.12 eV/Å. Atoms tagged 0 stayed where the potentials put them, and those tagged 2 moved as one body. The undoped stacks' and crystalline oxides' values were calculated beforehand in the DFT code, with the same PAW files. A threshold shift is the vacuum step of a blank, which is the same stack with a layer of HfO₂, less this stack's.", "check_against_measurements": "This method missed its check: for six elements, differences between mean shifts were 0.32 V off, where 0.25 was allowed and predicting no change gives 0.44. That supports a large change's direction, and not its size. The other quantities are unchecked. No measured shift was compared for B. No measured shift was compared for In.", "limits": "There is no silicon channel, gate metal or fixed charge, and the layer was put at the interface by hand. The potentials have no explicit long-range electrostatics. PET-MAD's energies favour large dipoles more than r²SCAN's do, so it probably exaggerates differences between layers. The slab's free faces can set its gap. The melt's height is fixed by an assumed volume for each oxide, which the added thickness mostly repeats.", "note": "This is one small glass. Its step scatters from glass to glass by 0.6 to 1.2 V, depending on the layer, so only the mean of many is a prediction. A state's shares are as the DFT code divides it among the atoms, and another division would give other shares.", "zero_of_the_shifts": "The blank only adds HfO₂ to HfO₂, which should shift nothing, yet its vacuum step lies 0.26 ± 0.05 V from that of the stack with no layer, for an unknown cause. So the zero of these shifts is unsure by about that much, and those from the blank were mostly more negative than the measured ones. This layer's mean shift is negative from the blank and positive from the stack with no layer, so the calculation doesn't show which way it moves a threshold.", "threshold_shift_of_all_cells_V": {"mean": -0.153, "standard_error": 0.076, "cells": 126, "mean_from_the_stack_with_no_layer": 0.111}, "r2SCAN": {"vacuum_step_hafnia_less_silica_eV": -1.377, "slab_gap_eV": 3.85, "highest_filled_state_shares": {"Si": 0.0, "O": 0.95, "Hf": 0.05, "In": 0.0, "B": 0.0}, "lowest_empty_state_shares": {"Si": 0.01, "O": 0.48, "Hf": 0.08, "In": 0.37, "B": 0.06}, "threshold_shift_V": -0.224, "largest_force_left_eV_per_angstrom": 0.546, "dopants": {"B": {"effective_coordination_number": 2.96, "oxygen_bond_angstrom": 1.369, "share_of_its_oxygens_on_Si": 0.06, "share_of_its_oxygens_on_Hf": 0.82}, "In": {"effective_coordination_number": 4.69, "oxygen_bond_angstrom": 2.129, "share_of_its_oxygens_on_Si": 0.09, "share_of_its_oxygens_on_Hf": 0.91}}, "Si_O_Si_bridges": 45, "oxygens_on_one_Si": 6, "O_O_bonds": 0}, "structure_from_the_learned_potentials": {"cell_angstrom": [10.5, 10.5, 29.0], "elements": "Si Si Si Si O Si O O O O O O O O Si O Si O O O O Si Si O Si O Si Si O Si O Si O O Si O O Si Si O Si O O O Si O Si O O O O O O O O Si O O O Si O O O O O O Si O O O Si O O O O Hf Hf Hf O O Hf O Hf O Hf O O Hf O O Hf Hf O O Hf Hf O O Hf Hf O O O O Hf O O Hf O Hf O O Hf O O O O O O O Hf O O O O Hf Hf O O O O O Hf Hf O O O O O O O O Hf Hf In O O In O O B O O O B O O B O B B B O O", "tags": "10110101010010101001100110010000001010010001110011011111001011010101111012222222211112211112212111111122111221212121221211121121221112221212222211111111111111111111", "positions_angstrom": [[6.221, 0.658, 13.067], [0.029, 0.477, 6.387], [4.166, 1.16, 11.114], [1.368, 1.153, 10.043], [0.359, 4.674, 5.748], [9.495, 2.591, 11.185], [9.82, 3.483, 7.77], [9.092, 1.13, 11.692], [0.684, 6.24, 7.958], [6.865, 10.316, 11.866], [0.181, 1.954, 5.736], [3.672, 9.9, 8.039], [10.095, 7.647, 10.07], [10.15, 7.222, 5.759], [4.41, 3.886, 9.694], [7.643, 7.976, 5.837], [10.307, 6.214, 9.322], [6.54, 6.491, 7.635], [8.519, 3.264, 5.467], [4.745, 10.441, 10.232], [0.993, 8.079, 12.222], [5.299, 6.483, 8.647], [2.772, 0.63, 7.438], [5.21, 2.941, 14.451], [8.371, 10.237, 11.37], [7.267, 3.893, 7.689], [9.726, 9.904, 8.908], [1.979, 5.021, 11.339], [4.418, 3.445, 8.138], [9.18, 8.419, 6.263], [9.658, 9.838, 5.588], [4.358, 3.107, 6.568], [4.987, 6.878, 5.556], [2.139, 1.494, 8.666], [0.361, 3.744, 13.7], [1.559, 10.446, 6.596], [3.447, 8.737, 12.905], [0.732, 6.16, 6.328], [6.57, 6.749, 6.047], [5.187, 7.98, 9.277], [3.713, 6.039, 6.219], [9.44, 8.628, 7.882], [3.912, 6.239, 7.823], [4.82, 2.566, 10.58], [4.108, 9.183, 9.452], [2.826, 6.334, 11.898], [8.556, 4.02, 8.644], [9.779, 0.637, 7.832], [4.646, 0.905, 12.647], [9.271, 6.436, 12.213], [2.232, 6.563, 5.826], [0.43, 2.394, 10.452], [5.352, 5.246, 9.735], [9.118, 9.045, 12.131], [8.482, 3.231, 10.072], [9.994, 7.771, 11.706], [7.074, 5.351, 5.396], [8.817, 5.601, 8.967], [9.635, 3.475, 12.546], [9.993, 3.36, 6.159], [0.674, 5.381, 10.437], [2.545, 1.062, 11.157], [3.708, 4.437, 5.871], [0.536, 10.244, 9.851], [3.584, 1.677, 6.479], [1.586, 4.182, 12.678], [7.146, 3.866, 6.065], [2.964, 4.249, 10.319], [2.879, 8.53, 10.315], [8.383, 9.994, 9.78], [2.553, 7.971, 11.819], [5.812, 2.971, 5.834], [9.453, 6.037, 17.817], [0.649, 6.816, 23.551], [7.652, 6.815, 23.544], [4.152, 0.196, 22.073], [5.901, 2.861, 23.174], [7.652, 0.198, 22.075], [5.901, 4.332, 21.781], [9.404, 6.86, 21.588], [9.401, 2.86, 23.18], [6.154, 5.165, 18.008], [0.567, 2.248, 16.766], [4.109, 3.009, 19.602], [8.389, 5.452, 13.651], [5.903, 6.859, 21.588], [9.402, 4.332, 21.79], [5.92, 6.541, 19.476], [0.528, 0.419, 20.005], [4.106, 5.926, 19.94], [4.249, 9.524, 14.561], [7.652, 5.446, 22.071], [7.648, 4.008, 23.601], [5.269, 1.648, 17.52], [0.652, 5.448, 22.076], [4.201, 2.398, 16.014], [2.922, 8.2, 17.935], [5.81, 8.26, 18.54], [8.267, 4.548, 17.741], [0.271, 9.628, 18.37], [2.469, 3.292, 16.861], [6.687, 7.573, 16.448], [2.398, 1.612, 21.591], [2.4, 9.584, 21.79], [9.264, 1.702, 19.448], [2.171, 0.801, 17.936], [4.253, 0.435, 19.891], [0.65, 0.198, 22.077], [5.903, 1.609, 21.591], [5.83, 1.967, 19.471], [2.398, 6.863, 21.593], [7.693, 3.046, 19.1], [4.152, 5.447, 22.072], [3.498, 0.681, 15.416], [4.153, 6.813, 23.546], [9.078, 8.743, 18.714], [9.4, 9.583, 21.785], [4.152, 4.006, 23.599], [7.585, 0.64, 19.931], [5.902, 9.581, 21.784], [2.368, 2.034, 19.549], [7.187, 4.72, 16.008], [7.759, 5.861, 19.928], [0.651, 1.566, 23.552], [0.695, 2.54, 14.741], [9.585, 7.005, 19.494], [2.401, 2.86, 23.177], [0.65, 5.607, 20.003], [7.65, 9.257, 23.601], [0.648, 9.258, 23.602], [2.251, 5.038, 15.287], [0.625, 2.816, 18.965], [2.251, 6.601, 19.336], [2.4, 8.111, 23.178], [4.152, 9.255, 23.6], [0.652, 4.009, 23.604], [9.503, 3.316, 16.895], [7.652, 1.566, 23.55], [0.887, 8.082, 19.554], [4.151, 1.564, 23.546], [2.402, 4.333, 21.788], [9.401, 1.612, 21.594], [5.902, 8.109, 23.174], [9.4, 8.11, 23.174], [3.93, 10.121, 18.039], [6.988, 2.074, 13.207], [2.94, 8.093, 15.533], [3.776, 6.253, 14.868], [5.338, 7.522, 14.464], [6.099, 10.231, 14.354], [6.597, 7.426, 15.063], [6.731, 4.409, 13.276], [10.066, 4.903, 14.506], [9.828, 0.826, 17.655], [5.995, 4.963, 16.631], [2.237, 5.552, 17.648], [1.005, 8.845, 16.675], [5.904, 8.406, 17.174], [4.752, 4.862, 16.136], [2.235, 8.321, 16.693], [2.32, 4.704, 16.612], [6.303, 3.188, 13.657], [7.698, 7.114, 14.402], [5.124, 9.342, 16.583]]}, "structure_after_r2SCAN": {"cell_angstrom": [10.5, 10.5, 29.0], "elements": "Si Si Si Si O Si O O O O O O O O Si O Si O O O O Si Si O Si O Si Si O Si O Si O O Si O O Si Si O Si O O O Si O Si O O O O O O O O Si O O O Si O O O O O O Si O O O Si O O O O Hf Hf Hf O O Hf O Hf O Hf O O Hf O O Hf Hf O O Hf Hf O O Hf Hf O O O O Hf O O Hf O Hf O O Hf O O O O O O O Hf O O O O Hf Hf O O O O O Hf Hf O O O O O O O O Hf Hf In O O In O O B O O O B O O B O B B B O O", "tags": "10110101010010101001100110010000001010010001110011011111001011010101111012222222211112211112212111111122111221212121221211121121221112221212222211111111111111111111", "positions_angstrom": [[6.281, 0.989, 12.98], [0.029, 0.477, 6.387], [4.139, 1.183, 11.089], [1.351, 1.169, 10.035], [0.359, 4.674, 5.748], [9.507, 2.659, 11.176], [9.82, 3.483, 7.77], [9.114, 1.214, 11.729], [0.684, 6.24, 7.958], [6.889, 10.464, 11.903], [0.181, 1.954, 5.736], [3.672, 9.9, 8.039], [10.104, 7.692, 10.053], [10.15, 7.222, 5.759], [4.387, 3.904, 9.683], [7.643, 7.976, 5.837], [10.289, 6.244, 9.312], [6.54, 6.491, 7.635], [8.519, 3.264, 5.467], [4.778, 10.486, 10.22], [1.006, 8.11, 12.218], [5.299, 6.483, 8.647], [2.772, 0.63, 7.438], [5.153, 3.352, 14.186], [8.388, 10.338, 11.373], [7.267, 3.893, 7.689], [9.726, 9.904, 8.908], [1.972, 5.085, 11.273], [4.418, 3.445, 8.138], [9.18, 8.419, 6.263], [9.658, 9.838, 5.588], [4.358, 3.107, 6.568], [4.987, 6.878, 5.556], [2.139, 1.494, 8.666], [0.266, 4.022, 13.616], [1.559, 10.446, 6.596], [3.486, 8.602, 13.013], [0.732, 6.16, 6.328], [6.57, 6.749, 6.047], [5.172, 7.984, 9.285], [3.713, 6.039, 6.219], [9.44, 8.628, 7.882], [3.912, 6.239, 7.823], [4.782, 2.594, 10.592], [4.132, 9.218, 9.452], [2.848, 6.398, 11.71], [8.556, 4.02, 8.644], [9.779, 0.637, 7.832], [4.618, 0.915, 12.644], [9.176, 6.598, 12.216], [2.232, 6.563, 5.826], [0.432, 2.423, 10.425], [5.343, 5.25, 9.736], [9.176, 9.167, 12.105], [8.468, 3.228, 10.056], [9.997, 7.856, 11.69], [7.074, 5.351, 5.396], [8.817, 5.601, 8.967], [9.653, 3.576, 12.488], [9.993, 3.36, 6.159], [0.628, 5.401, 10.425], [2.526, 1.059, 11.159], [3.708, 4.437, 5.871], [0.529, 10.258, 9.853], [3.584, 1.677, 6.479], [1.576, 4.355, 12.668], [7.146, 3.866, 6.065], [2.923, 4.252, 10.27], [2.893, 8.675, 10.363], [8.385, 10.061, 9.785], [2.567, 8.008, 11.811], [5.812, 2.971, 5.834], [9.332, 6.884, 17.687], [0.507, 7.679, 23.423], [7.511, 7.679, 23.416], [4.011, 1.06, 21.946], [5.76, 3.725, 23.046], [7.51, 1.062, 21.947], [5.76, 5.195, 21.653], [9.262, 7.724, 21.46], [9.259, 3.724, 23.053], [5.986, 6.127, 17.716], [0.485, 3.042, 16.77], [4.043, 3.88, 19.528], [8.256, 5.934, 13.817], [5.761, 7.723, 21.46], [9.261, 5.196, 21.662], [5.784, 7.353, 19.328], [0.357, 1.232, 19.892], [3.973, 6.77, 19.826], [4.33, 10.162, 14.551], [7.511, 6.31, 21.943], [7.506, 4.872, 23.473], [5.132, 2.534, 17.378], [0.51, 6.312, 21.949], [4.107, 3.157, 15.808], [2.896, 9.032, 17.906], [5.874, 9.092, 18.501], [8.119, 5.423, 17.694], [0.147, 10.459, 18.259], [2.397, 4.092, 16.731], [6.961, 8.63, 16.426], [2.257, 2.476, 21.464], [2.259, 10.448, 21.662], [9.148, 2.586, 19.319], [2.003, 1.643, 17.816], [4.079, 1.29, 19.73], [0.508, 1.062, 21.949], [5.762, 2.472, 21.463], [5.73, 2.805, 19.351], [2.256, 7.726, 21.465], [7.502, 3.922, 19.033], [4.01, 6.311, 21.944], [3.504, 1.302, 15.413], [4.012, 7.677, 23.419], [8.952, 9.59, 18.605], [9.259, 10.447, 21.657], [4.011, 4.87, 23.472], [7.466, 1.504, 19.805], [5.761, 10.444, 21.656], [2.328, 2.875, 19.451], [7.151, 5.432, 15.857], [7.62, 6.656, 19.764], [0.509, 2.43, 23.424], [0.627, 2.936, 14.769], [9.458, 7.86, 19.367], [2.26, 3.724, 23.049], [0.513, 6.451, 19.875], [7.508, 10.121, 23.474], [0.507, 10.122, 23.474], [2.191, 5.837, 15.158], [0.564, 3.642, 18.957], [2.128, 7.421, 19.208], [2.259, 8.975, 23.05], [4.011, 10.119, 23.473], [0.51, 4.872, 23.476], [9.397, 4.12, 17.033], [7.51, 2.43, 23.423], [0.762, 8.907, 19.421], [4.009, 2.428, 23.418], [2.26, 5.197, 21.66], [9.259, 2.475, 21.466], [5.76, 8.973, 23.046], [9.259, 8.974, 23.046], [3.8, 11.016, 17.817], [6.829, 2.504, 12.776], [2.942, 8.87, 15.524], [3.687, 7.047, 14.616], [5.411, 8.244, 14.684], [6.23, 10.834, 14.426], [6.732, 8.231, 15.123], [6.754, 4.832, 13.165], [9.994, 5.211, 14.396], [9.695, 1.647, 17.57], [5.901, 5.68, 16.388], [2.17, 6.363, 17.515], [0.974, 9.613, 16.627], [6.037, 9.309, 17.15], [4.719, 5.439, 15.808], [2.21, 9.112, 16.659], [2.254, 5.508, 16.477], [6.233, 3.606, 13.387], [7.724, 7.729, 14.394], [5.142, 10.145, 16.562]]}, "run_times": ["melt and quench of 2 cells with the learned potential PET-MAD, 64 runs (164 atoms): 2,029 to 5,369 s each on 4 vCPUs (AMD EPYC, Intel Xeon).", "r²SCAN relaxation, 127 runs (164 atoms): 110 to 740 s each on 16 vCPUs (AMD EPYC, Intel Xeon).", "HSE06 single point, 4 runs (164 atoms): 589 to 679 s each on 16 vCPUs (AMD EPYC)."]}